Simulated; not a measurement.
{"formula": "GaN", "space_group": "F-43m", "property": "point defect", "of": {"defect": "interstitial Ga"}, "method": {"name": "HSE06 supercell at one k-point, with the atoms held where r²SCAN left them after a search in PBEsol, and corrected for its size", "program": "VASP 6.6.1, with our DFT code for the band gap and the permittivities, and pydefect 0.10.1 for the correction", "known_error": "This sort of defect wasn't checked systematically, but donors' levels deeper than 0.1 eV were 0.3 eV from measured ones on average, and anion vacancies' 0.5 eV."}, "notes": ["Each charge's spin was chosen in PBEsol, at a k-point that splits degenerate levels, so a higher one may be the true one. Only the nearest neighbours are listed, so longer bonds may be left out.", "The remaining notes are on the crystal's structure and ground state.", "The gap in r²SCAN is typically 20 to 30% too narrow, by our tests."], "caution": "Some of these results are doubtful; see the notes after them.", "structure": {"cell": {"a": 4.498}, "sites": [["Ga", "4a", 0, 0, 0], ["N", "4c", 0.25, 0.25, 0.25]], "relaxed_in": "r²SCAN", "starting_structure": "a calculated one from the Open Quantum Materials Database"}, "values": {"host_band_gap_eV": 3.0, "stable_charges": null, "transition_levels": [{"charges": "+3/+1", "above_valence_band_eV": null, "below_conduction_band_eV": null}, {"charges": "+1/0", "above_valence_band_eV": null, "below_conduction_band_eV": null}]}, "ground_state": {"method": "r²SCAN", "program": "our DFT code", "energy_above_hull_meV_per_atom": 7, "magnetic_order": "none"}, "repeats": [{"of": "the study of a defect in HSE06", "report": ["Where the record gives no value, any figure that this repeat has for it isn't a value either.", "Our DFT code repeated one HSE06 run for each charge that counts, on the structure that was picked from VASP's runs. It finds the defect stable at a charge of +2, where in VASP a carrier has a wide orbital, which in so small a cell gains too much by exchange with itself. That leaves the levels unsettled.", "These further numbers aren't settled. By our DFT code's own states, at +3, +2, +1 and 0, (+3/+2) lies 0.10 eV below the conduction-band bottom.", "The gap, the step from the supercell's k-point to the true valence-band top and the permittivity weren't repeated. Our DFT code's orbitals weren't examined, so VASP's runs decide which states count.", "The repeat doesn't remove any doubt that the notes give."], "run_times": {"this_calculation": ["Our DFT code, HSE06 single point, 5 runs (1 k-point): from 22 s (55 atoms, charged cell) to 54 s (55 atoms, spin-polarised, charged cell) on 16 vCPUs (AMD EPYC), summing to 3.3 min.", "pydefect, finite-size charge corrections, 3 runs: 2 s each on 4 vCPUs (Intel Xeon), summing to 6 s.", "Our DFT code, r²SCAN single point with band energies (2 atoms, 9×9×9 k-mesh, bands at 26 k-points): 4 s on 4 vCPUs (AMD EPYC).", "Together these used 53 vCPU-minutes."]}}], "notes_on_the_results": {"notes": ["Charges from +3 to −1 were calculated, in a supercell of 54 atoms whose images lie 9.5 Å apart. There, at one mean-value k-point, away from Γ, VASP relaxed 14 defect structures with PBEsol, and then, with r²SCAN, the best at each charge that the defect held. A relaxation stops, often at its first step in the second functional, once it is predicted to gain under 4 meV more in the first or 8 meV in the second, and that gain is counted. One that runs out of steps may have up to 50 meV left. The size correction (after Kumagai and Oba) uses a static permittivity of 9.9.", "VASP then ran HSE06 on four of the defect's structures and on the perfect cell, with the atoms held. Those are the states that were stable in r²SCAN or might become so, and the hybrid hasn't tested any other charge. The valence-band top is the perfect cell's highest level, moved by r²SCAN's step from its k-point to the true top, and the gap of 3.0 eV is HSE06's by our DFT code.", "As the Fermi level rises through the gap, the defect's charge seems to go from +3 to +1, then 0. (+3/+1) isn't settled: at a charge of +1, a further electron may well be held like the one before it, but this method can't show by how much. (+1/0) isn't settled: at a charge of +1, a further electron may well be held like the one before it, but this method can't show by how much. It isn't known whether the defect can turn negative.", "Counting from the valence-band top, the study from r²SCAN's energies, in the same gap, has (+3/+2) not settled; (+2/+1) not settled; (+1/0) not settled. Not all of that study's levels are settled.", "At a charge of +3, it has 4 N at 1.91 Å. At a charge of +2, with one unpaired electron and 46% of the atoms' spin on four N and three Ga, it has 4 N at 1.93 Å.", "These further numbers aren't settled. By HSE06's own states, at +3, +2, +1 and 0, (+1/0) lies 0.04 eV inside the conduction band, and (+2/+1) lies 0.45 eV inside the conduction band. The energy of an electron in a wide orbital depends on the cell. At its one k-point, the perfect crystal's lowest empty level lies 1.50 eV above the conduction-band bottom, and the electron gains up to 0.21 eV by exchange with itself.", "HSE06 often makes so wide a gap too narrow, by a few tenths of an eV or, in the widest, by over 2 eV, so levels may lie further from one edge or both than is given, and one just inside the true gap may be missed.", "The remaining notes are on the crystal's structure and ground state.", "The crystal lies 7 meV per atom above another structure of this formula, one from the Materials Project in space group P6_3mc."]}, "run_times": {"this_property": ["Our DFT code, r²SCAN single point (2 atoms, 7×7×7 k-mesh): 3 s on 4 vCPUs (Intel Xeon 6975P-C).", "Our DFT code, HSE06 single point (2 atoms, 7×7×7 k-mesh): 2 s on 16 vCPUs (AMD EPYC).", "Our DFT code, r²SCAN single point with band energies (2 atoms, 9×9×9 k-mesh, bands at 4 k-points): 5 s on 4 vCPUs (AMD EPYC).", "Our DFT code, r²SCAN DFPT Γ-point phonons, permittivity and Born charges with their ground state (2 atoms, 9×9×9 k-mesh, 9×9×9 k-mesh for the density and further k-points of its own for the field's response): 14 s on 4 vCPUs (Intel Xeon Platinum 8124M).", "pydefect, finite-size charge corrections, 23 runs: 1 to 3 s each on 4 vCPUs (AMD EPYC), summing to 46 s.", "Its runs, timed or not, include those on the perfect crystal, and the semilocal search for the defect's structures."]}}